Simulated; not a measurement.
{"formula": "C13H14ClN3O3", "space_group": "P-1", "property": "refractive index and optical absorption", "method": {"name": "r²SCAN+rVV10 by independent particles, moved to HSE06's gap, without excitons, local fields, phonons or spin–orbit coupling", "program": "dft", "known_error": "In our tests on three crystals of molecules or rare-gas atoms the refractive index was 6 to 9% too high, partly because their relaxed cells are denser than the measured ones."}, "notes": ["Local fields, which are strong in a molecule or a molecular ion, would lower the index most along its bonds, and can halve the birefringence, though they hardly changed a carbonate's.", "The onsets rest on HSE06's gap, which is too narrow in such crystals, and leave out excitons, which lower a real edge and so take back much of that error, or reverse it. In our two tests, that gap lay 0.3 and 0.4 eV above the measured edge of absorption.", "Coordinates of k are in the reciprocal axes of the conventional cell.", "The remaining notes are on the crystal's structure and ground state.", "In a crystal of molecules, the gap in r²SCAN+rVV10 was typically 35 to 45% narrower than by G₀W₀ in our tests."], "values": {"refractive_index_at_long_wavelengths": 1.75, "electronic_permittivity": 3.06, "refractive_index_at_589_nm": 1.8, "refractive_index_at_589_nm_by_polarisation": {"at 25° from a": 1.51, "at 19° from c": 1.87, "at 36° from b": 1.99}, "birefringence_at_long_wavelengths": 0.422, "birefringence_at_589_nm": 0.48, "abbe_number": 21, "onset_of_direct_absorption_at_1_per_μm_eV": 4.39, "onset_above_band_gap_eV": 0.01, "onset_of_direct_absorption_at_10_per_μm_eV": 4.42, "direct_absorption_at_589_nm_per_μm": 0, "efficiency_of_an_ideal_solar_cell_0.5_μm_thick_by_direct_absorption_percent": 0.0}, "structure": {"cell": {"a": 7.16, "b": 8.842, "c": 11.021, "alpha": 104.45, "beta": 99.45, "gamma": 95.92}, "sites": [["C", "2i", 0.0114, 0.2652, 0.3043], ["C", "2i", 0.0755, 0.003, 0.2894], ["C", "2i", 0.0901, 0.9779, 0.1614], ["C", "2i", 0.1043, 0.8841, 0.3511], ["C", "2i", 0.1348, 0.8348, 0.0962], ["C", "2i", 0.1509, 0.7435, 0.2854], ["C", "2i", 0.1664, 0.7165, 0.1571], ["C", "2i", 0.2228, 0.5663, 0.0923], ["C", "2i", 0.3029, 0.3908, 0.6692], ["C", "2i", 0.3374, 0.2572, 0.7257], ["C", "2i", 0.3723, 0.1143, 0.6513], ["C", "2i", 0.3815, 0.1647, 0.9045], ["C", "2i", 0.4076, 0.0018, 0.716], ["H", "2i", 0.0136, 0.6374, 0.6205], ["H", "2i", 0.0715, 0.0695, 0.1132], ["H", "2i", 0.1135, 0.7674, 0.774], ["H", "2i", 0.0901, 0.9045, 0.45], ["H", "2i", 0.1389, 0.3003, 0.2696], ["H", "2i", 0.1502, 0.8153, -0.0024], ["H", "2i", 0.1773, 0.6518, 0.3327], ["H", "2i", 0.2071, 0.4618, 0.7173], ["H", "2i", 0.2442, 0.3474, 0.567], ["H", "2i", 0.2726, 0.4437, 0.9312], ["H", "2i", 0.3623, 0.2956, 0.08], ["H", "2i", 0.3709, 0.094, 0.5505], ["H", "2i", 0.4397, 0.4672, 0.6841], ["H", "2i", 0.4468, 0.1123, 0.0744], ["O", "2i", 0.0356, 0.1388, 0.362], ["O", "2i", 0.2261, 0.5478, 0.9702], ["O", "2i", 0.2651, 0.4678, 0.1496], ["N", "2i", 0.3404, 0.2821, 0.8506], ["N", "2i", 0.3911, 0.19, 0.0294], ["N", "2i", 0.413, 0.0214, 0.8384], ["Cl", "2i", 0.4473, 0.8159, 0.632]], "relaxed_in": "r²SCAN+rVV10", "starting_structure": "a measured one from the Crystallography Open Database"}, "ground_state": {"method": "r²SCAN+rVV10", "program": "dft", "energy_above_hull_meV_per_atom": 218, "magnetic_order": "none"}, "notes_on_the_results": {"notes": ["Every transition is moved up by 0.83 eV, which makes the least direct gap 4.39 eV, as in HSE06. That is also its band gap, to within 0.02 eV.", "The transition across r²SCAN+rVV10's least direct gap, at the zone-boundary point k = (0, 0.5, −0.5), is weak: its Kane energy 2|p|²/m is 0.35 eV, as a mean over polarisations. The first transition at that point whose mean Kane energy is 1 eV or more lies 0.49 eV higher. But absorption is strong just above that gap, so the transition across the least direct gap doesn't describe the edge.", "The polarisations' onsets lie close together: their spread, from where one reaches 1 per μm to where all do, is 0.03 eV.", "Up to 11 eV, the mean ε₂, smoothed by 0.1 eV, has 6 peaks, of which the lowest in energy and the most prominent are 4.1 at 4.8 eV, 4.3 at 5.6 eV, 3.6 at 6.3 eV and 1.2 at 8.2 eV.", "The remaining notes are on the crystal's structure and ground state.", "Its volume ends 7% smaller than in the measured structure from which it began. The calculation leaves out thermal and zero-point expansion."]}, "run_times": {"this_property": ["HSE06 single point with band energies (68 atoms, 12 k-points, bands at 7 k-points): 41 s on 32 vCPUs (Intel Xeon).", "r²SCAN+rVV10 single point with independent-particle optics (68 atoms, 30 k-points, 267 bands, k·p interpolation between the k-points): 90 s on 16 vCPUs (Intel Xeon).", "r²SCAN+rVV10 single point with independent-particle optics (68 atoms, 30 k-points, 1 k-point for the optics, 102 empty bands): 49 s on 16 vCPUs (Intel Xeon).", "Together these used 59 vCPU-minutes."]}}